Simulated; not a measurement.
{"formula": "LaNi2Si2", "space_group": "P4/nmm", "property": "relaxed structure and formation energy", "method": {"name": "r²SCAN", "program": "dft", "known_error": "On alloys and other crystals with few anions or none in our tests, it missed measured formation enthalpies by 0.05 eV per atom and volumes by 1.5% on average. Its competing phases and elements may have used any of our builds. Put on one zero, their energies agreed within 0.13 meV per atom in nine of ten, but about one magnetic run in fifty ended in another state."}, "notes": ["A learned potential took the relaxation's first steps, and DFT finished it. No distortion of lower symmetry was looked for, except any that an order of spins or orbitals brings, so the crystal may be unstable against one.", "The hull is built from a list of measured and predicted phases of these elements, in the same method. Most of those were relaxed by a learned potential and then loosely by DFT, which in a few left the potential's cell as it was.", "In our tests the cohesive energies of 22 transition metals missed by 0.4 eV per atom on average, and a compound carries its elements' errors in proportion.", "The states at the Fermi level are averaged over about 0.1 eV.", "A label such as Ni1 counts that element's sites, in the structure's order.", "The formation energy is relative to double hcp La, ferromagnetic fcc Ni and diamond Si."], "structure": {"origin_choice": 2, "cell": {"a": 4.07, "c": 9.712}, "sites": [["La", "2c", 0.25, 0.25, 0.2521], ["Ni", "2a", 0.75, 0.25, 0], ["Ni", "2c", 0.25, 0.25, 0.6212], ["Si", "2b", 0.75, 0.25, 0.5], ["Si", "2c", 0.25, 0.25, 0.8783]], "relaxed_in": "r²SCAN", "before_relaxation": {"source": "a calculated one from the Alexandria database", "space_group": "P4/nmm", "origin_choice": 2, "cell": {"a": 4.099, "c": 9.677}, "sites": [["La", "2c", 0.25, 0.25, 0.2513], ["Ni", "2a", 0.75, 0.25, 0], ["Ni", "2c", 0.25, 0.25, 0.6225], ["Si", "2b", 0.75, 0.25, 0.5], ["Si", "2c", 0.25, 0.25, 0.8771]]}}, "values": {"formation_energy_eV_per_atom": -0.776, "energy_above_hull_meV_per_atom": 0, "cohesive_energy_eV_per_atom": 5.29, "band_gap_eV": 0.0, "states_at_fermi_level_per_eV_per_atom": 0.64, "unenhanced_sommerfeld_coefficient_mJ_per_K2_per_mol_of_atoms": 1.5, "density_g_per_cm3": 6.45, "volume_Å3_per_atom": 16.08, "magnetic_order": "none", "dimensions_of_bonding": 3, "is_polar": false, "nearest_neighbours_Å": {"Ni–Si": 2.35, "La–Ni": 3.13}, "neighbours": {"La": "8 Ni (4 at 3.13 and 4 at 3.18 Å) and 8 Si (4 at 3.14 and 4 at 3.15 Å) [1 more Si at 3.63 Å]", "Ni1": "4 Si at 2.35 Å, 4 Ni at 2.88 Å and 4 La at 3.18 Å", "Ni2": "5 Si (4 at 2.35 and 1 at 2.50 Å) and 4 La at 3.13 Å", "Si1": "4 Ni at 2.35 Å, 4 Si at 2.88 Å and 4 La at 3.15 Å", "Si2": "5 Ni (4 at 2.35 and 1 at 2.50 Å) and 4 La at 3.14 Å [1 more La at 3.63 Å]"}, "lowest_mixture_of_other_formulas": [{"formula": "LaNi5Si3", "space_group": "Cmcm", "share_of_atoms": 0.6, "formation_energy_eV_per_atom": -0.698, "structure_is_from": "Alexandria"}, {"formula": "La2NiSi3", "space_group": "P6/mmm", "share_of_atoms": 0.4, "formation_energy_eV_per_atom": -0.876, "structure_is_by_analogy": true}], "energy_above_that_mixture_meV_per_atom": -7}, "notes_on_the_results": {"notes": ["Another structure of this formula, a measured one (COD 1537825) in space group I4/mmm, lies 1 meV per atom below the crystal, which counts as a tie, and has nearly the same volume.", "The relaxed crystal is itself among the listed phases, one built by analogy with a form of LaPt₂Si₂.", "No lower state came from starting with parallel or opposed spins."]}, "run_times": {"relaxation_and_ground_state": ["The learned potential PET-OMat, first guess at the structure, which DFT may not use (10 atoms): 15 s on 4 vCPUs (AMD EPYC).", "r²SCAN single point, 10 runs: from 6 s (10 atoms, 196 k-points, light settings) to 35 s (20 atoms, 98 k-points, spin-polarised, light settings) on 4 vCPUs (Intel Xeon), summing to 2.7 min.", "r²SCAN single point, 2 runs (20 atoms, spin-polarised, light settings): 11 s (100 k-points) and 24 s (108 k-points) on 16 vCPUs.", "r²SCAN relaxation, 2 runs (10 atoms): 10 s (576 k-points, 4 steps) and 13 s (256 k-points, 5 steps) on 16 vCPUs.", "r²SCAN single point with band energies (10 atoms, 294 k-points, bands at 148 k-points): 10 s on 16 vCPUs (Intel Xeon).", "Together these used 30 vCPU-minutes."]}}